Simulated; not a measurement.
{"formula": "Cu2CdGeS4", "space_group": "Pmn2_1", "property": "relaxed structure and ground state", "method": {"name": "AM05", "program": "VASP 6.6.1", "in_general": "The crystal is relaxed with density functional theory in VASP, a plane-wave PAW code, using AM05, a GGA functional, with spin. DFT starts from a learned potential's guess (PET-MAD or PET-OMat) where that lies near the starting structure, and from the starting structure too where the guess goes far. A few collinear magnetic orders are tried wherever a moment survives, and the relaxation keeps the starting symmetry unless such an order lowers it. All this is at 0 K, for perfectly ordered crystals, without zero-point energy, spin–orbit coupling, a Hubbard U or long-range dispersion forces. VASP gives the energies, forces and stresses, and our own optimiser moves the atoms and the cell, with the stress corrected for the finite cutoff."}, "structure": {"cell": {"a": 7.651, "b": 6.511, "c": 6.254}, "sites": [["Cu", "4b", 0.2492, 0.1712, 0], ["Cd", "2a", 0, 0.3437, 0.4987], ["Ge", "2a", 0, 0.6764, 0.9958], ["S", "2a", 0, 0.3414, 0.9027], ["S", "2a", 0, 0.7051, 0.3559], ["S", "4b", 0.2322, 0.846, 0.8626]], "relaxed_in": "AM05", "starting_structure": "a measured one from the Crystallography Open Database", "before_relaxation": {"space_group": "Pmn2_1", "cell": {"a": 7.692, "b": 6.555, "c": 6.299}, "sites": [["Cu", "4b", 0.248, 0.176, 0], ["Cd", "2a", 0, 0.348, 0.495], ["Ge", "2a", 0, 0.679, 0.99], ["S", "2a", 0, 0.351, 0.894], ["S", "2a", 0, 0.699, 0.338], ["S", "4b", 0.226, 0.844, 0.859]]}}, "values": {"volume_Å3_per_atom": 19.47, "density_g_per_cm3": 4.69, "band_gap_eV": 0.51, "least_direct_gap_eV": 0.51, "magnetic_order": "none"}, "measured": ["Measured at an unlisted temperature: a = 7.692 Å, b = 6.555 Å and c = 6.299 Å (Parthé et al., Acta Crystallographica B 25, 1164, 1969; COD 2107119). The relaxed volume is 1.9% smaller. In the measured cell, the relaxed fractional coordinates put every atom within 0.09 Å of its measured place."], "notes_on_the_results": {"notes": ["Relaxed Cu₂CdGeS₄: space group Pmn2_1, 16 atoms in the primitive cell, 19.47 Å³ per atom, 4.69 g/cm³", "Neighbours: Cu has 4 S (2 at 2.27 and 2 at 2.29 Å) [CuS₄ tetrahedron, angles 103 to 115°]. Cd has 4 S (1 at 2.52, 1 at 2.53 and 2 at 2.54 Å) [CdS₄ tetrahedron]. Ge has 4 S (2 at 2.25 and 2 at 2.26 Å) [GeS₄ tetrahedron, angles 104 to 112°]. S1 has 1 Ge at 2.26 Å, 2 Cu at 2.29 Å and 1 Cd at 2.53 Å. S2 has 1 Ge at 2.26 Å, 2 Cu at 2.27 Å and 1 Cd at 2.52 Å. S3 has 1 Ge at 2.25 Å, 2 Cu at 2.27 and 2.29 Å and 1 Cd at 2.54 Å. The shortest Cu–Cd distance is 3.70 Å, Cu–Ge 3.74 Å, Cd–Ge 3.79 Å and Cu–Cu 3.81 Å.", "Elemental S couldn't be calculated in AM05, so there is no formation energy.", "Magnetism: no moments survive from a start with parallel spins.", "Band gap (AM05): 0.51 eV, direct, at Γ."]}, "run_times": {"this_calculation": ["VASP, AM05 single point, 3 runs (16 atoms): from 55 s (72 k-points) to 89 s (64 k-points) on 32 vCPUs (AMD EPYC), summing to 3.5 min.", "The learned potential PET-OMat, finite-difference Hessian to precondition DFT's relaxation (16 atoms): 8 s on 4 vCPUs (Intel Xeon).", "VASP, AM05 relaxation (16 atoms, 36 k-points, 3 steps): 2.1 min on 32 vCPUs (AMD EPYC).", "VASP, AM05 single point with band energies (16 atoms, 72 k-points, bands at 99 k-points): 2.4 min on 32 vCPUs (AMD EPYC).", "Together these used 4.3 vCPU-hours."]}}